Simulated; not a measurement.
{"formula": "La4SnGeTe2", "space_group": "P2/m", "property": "orbital make-up of the electronic states", "method": {"name": "r²SCAN+rVV10, with Löwdin's projections of the states", "program": "our DFT code", "known_error": "In our tests on 61 crystals, our DFT code and VASP agreed within 0.05 eV on a centre and 1 point on a share nine times in ten, but another choice of orbitals often changes a share by 10 to 60% of itself, and typically moves a centre by 0.1 eV, or by 0.3 for an early metal's d and 0.7 for a metal's p."}, "notes": ["Our DFT code projects the states on free atoms' orbitals, made orthogonal by Löwdin's method, and our own script averages over energy, so counts and shares are approximate.", "A shell's centre is the mean energy of the middle 80% of its filled states, over all its element's atoms, and its marks are the means around their 10% and 90% points. Its count includes its share of the bonds, so a formally empty shell has one too.", "Energies are from the Fermi level, and states are counted down to −12 eV, or −17 for La 5d, Sn 5s, Sn 5p, Ge 4s, Ge 4p, Te 5s and Te 5p. A shell may have gaps between its marks, so its centre is a mean and needn't be a level. Weight in a distant band can pull a mark far out, and the centre too.", "Densities of states are of both spins, and are converged to about 5%, except beside narrow peaks and in dips. Those at the Fermi level are averaged over about 0.1 eV, so beside a steep edge they take in its tail.", "The rest of the states lies in shells that aren't named, such as most elements' outer s, or in no orbital, as between the atoms. Most metals' empty p shells aren't projected on, so their neighbours' counts and shares take in part of that weight.", "The d shell of La is wide enough to take in part of the neighbours' states, so its weight in the filled states and at the Fermi level can be too high.", "The f shell of La is empty in the free atom, so its count is mixed in from other states, and its weight in the filled states and at the Fermi level depends much on the projection.", "These states are calculated without spin–orbit coupling, which would split Sn 5p and Te 5p."], "values": {"filled_shells": {"La 5d": {"electrons_per_atom": 2.0, "centre_eV": -1.91, "lower_mark_eV": null, "upper_mark_eV": -0.4}, "La 4f": {"electrons_per_atom": 0.1, "centre_eV": -1.25, "lower_mark_eV": -4.2, "upper_mark_eV": -0.3}, "Sn 5s": {"electrons_per_atom": 1.3, "centre_eV": -6.36, "lower_mark_eV": -6.5, "upper_mark_eV": -5.6}, "Sn 5p": {"electrons_per_atom": 3.0, "centre_eV": -0.8, "lower_mark_eV": -1.7, "upper_mark_eV": -0.3}, "Ge 4s": {"electrons_per_atom": 1.4, "centre_eV": -7.13, "lower_mark_eV": -7.2, "upper_mark_eV": -6.7}, "Ge 4p": {"electrons_per_atom": 3.1, "centre_eV": -0.84, "lower_mark_eV": -1.6, "upper_mark_eV": -0.4}, "Te 5s": {"electrons_per_atom": 1.6, "centre_eV": -11.32, "lower_mark_eV": -11.5, "upper_mark_eV": -11.1}, "Te 5p": {"electrons_per_atom": 4.5, "centre_eV": -3.06, "lower_mark_eV": -3.7, "upper_mark_eV": -2.1}}, "states_at_the_fermi_level_per_eV_per_atom": 0.12, "mean_states_per_eV_per_atom_in_ranges_from_the_fermi_level": {"−1.5 to 0 eV": 0.99, "−0.3 to 0 eV": 0.34, "0 to 0.3 eV": 0.11, "0 to 1.5 eV": 0.38}, "shares_at_the_fermi_level_percent": {"La 5d": 46, "Sn 5p": 22, "Ge 4p": 12, "La 4f": 9, "Te 5p": 8, "the rest": 2}, "states_at_the_fermi_level_per_eV_per_atom_of_its_element": {"La 5d": 0.11, "La 4f": 0.023, "Sn 5s": 0.0, "Sn 5p": 0.21, "Ge 4s": 0.0, "Ge 4p": 0.12, "Te 5s": 0.0, "Te 5p": 0.039}}, "structure": {"cell": {"a": 7.911, "b": 4.541, "c": 7.967, "beta": 109.19}, "sites": [["La", "2m", 0.2647, 0, 0.7719], ["La", "2n", 0.2529, 0.5, 0.2346], ["Sn", "1a", 0, 0, 0], ["Ge", "1e", 0.5, 0.5, 0], ["Te", "1f", 0, 0.5, 0.5], ["Te", "1g", 0.5, 0, 0.5]], "relaxed_in": "r²SCAN+rVV10", "starting_structure": "a calculated one from the Alexandria database"}, "ground_state": {"method": "r²SCAN+rVV10", "program": "our DFT code", "energy_above_hull_meV_per_atom": 32, "magnetic_order": "none"}, "notes_on_the_results": {"notes": ["Part of La 5d lies far down, among the s bands, which pull its lower mark down to −6.6 eV, so that isn't given as a value.", "Within 1.5 eV of the Fermi level the density of states, per eV and atom and averaged over about 0.1 eV, is highest (1.60) at −0.60 eV. It stays above half of that from −1.28 to −0.28 eV. Within 1.5 eV of the Fermi level it is lowest (0.088) at +0.05 eV."]}, "run_times": {"this_property": ["Our DFT code, r²SCAN+rVV10 single point with density of states (8 atoms, 200 k-points, 1,215-point k-mesh for the density of states): 48 s on 16 vCPUs (AMD EPYC)."]}}